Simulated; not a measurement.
{"formula": "La2HCl3", "space_group": "C2/m", "property": "band gap", "method": {"name": "HSE06, without phonons or spin–orbit coupling", "program": "dft", "known_error": "We have no test on such magnets, and in our tests on 44 magnetic insulators of 3d metals HSE06 missed the measured gap by 0.7 eV on average."}, "notes": ["Coordinates of k are in the reciprocal axes of the conventional cell.", "The remaining notes are on the crystal's structure and ground state.", "r²SCAN+rVV10 can choose the wrong magnetic order, or give one to a crystal that really has none."], "values": {"band_gap_eV": 0.59, "gap_type": "direct", "valence_top_at": "zone-boundary point k = (0, 0, 0.5)", "conduction_bottom_at": "zone-boundary point k = (0, 0, 0.5)", "least_direct_gap_eV": 0.59}, "structure": {"cell": {"a": 16.161, "b": 4.063, "c": 10.501, "beta": 117.3}, "sites": [["La", "4i", 0.1047, 0, 0.4602], ["La", "4i", 0.3617, 0, 0.202], ["H", "4i", 0.065, 0, 0.6556], ["Cl", "4i", 0.1581, 0, 0.0084], ["Cl", "4i", 0.2604, 0, 0.3732], ["Cl", "4i", 0.4499, 0, 0.7598]], "relaxed_in": "r²SCAN+rVV10", "starting_structure": "a calculated one from the Alexandria database"}, "ground_state": {"method": "r²SCAN+rVV10", "program": "dft", "energy_above_hull_meV_per_atom": 45, "band_gap_eV": 0.4, "magnetic_order": "antiferromagnetic"}, "run_times": {"this_property": ["HSE06 single point with band energies (12 atoms, 24 k-points, bands at 2 k-points, spin-polarised): 57 s on 16 vCPUs (Intel Xeon)."]}}